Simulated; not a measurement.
{"formula": "BaRh2Sb2", "space_group": "P4/nmm", "property": "relaxed structure and formation energy", "method": {"name": "r²SCAN", "program": "dft", "known_error": "On compounds other than oxides and halides in our tests, it missed measured formation enthalpies by 0.06 eV per atom and volumes by 1.6% on average. Its competing phases and elements may have used any of our builds. Put on one zero, their energies agreed within 0.13 meV per atom in nine of ten, but about one magnetic run in fifty ended in another state."}, "notes": ["A learned potential took the relaxation's first steps, and DFT finished it. No distortion of lower symmetry was looked for, except any that an order of spins or orbitals brings, so the crystal may be unstable against one.", "The values with spin–orbit coupling rest on a further run, with no atom moved. All the others leave it out.", "The hull is built from a list of measured and predicted phases of these elements, in the same method. Most of those were relaxed by a learned potential and then loosely by DFT, which in a few left the potential's cell as it was.", "In our tests the cohesive energies of 22 transition metals missed by 0.4 eV per atom on average, and a compound carries its elements' errors in proportion.", "The states at the Fermi level are averaged over about 0.1 eV.", "A label such as Rh1 counts that element's sites, in the structure's order.", "The formation energy is relative to bcc Ba, fcc Rh and rhombohedral Sb."], "structure": {"origin_choice": 2, "cell": {"a": 4.684, "c": 10.586}, "sites": [["Ba", "2c", 0.25, 0.25, 0.2499], ["Rh", "2a", 0.75, 0.25, 0], ["Rh", "2c", 0.25, 0.25, 0.6196], ["Sb", "2b", 0.75, 0.25, 0.5], ["Sb", "2c", 0.25, 0.25, 0.8778]], "relaxed_in": "r²SCAN", "before_relaxation": {"source": "a calculated one from the Open Quantum Materials Database", "space_group": "P2_1/m", "cell": {"a": 4.731, "b": 4.715, "c": 10.615, "beta": 90.66}, "sites": [["Ba", "2e", 0.2455, 0.25, 0.2497], ["Rh", "2e", 0.2538, 0.25, 0.6211], ["Rh", "2e", 0.7692, 0.25, 0.0005], ["Sb", "2e", 0.2624, 0.25, 0.8782], ["Sb", "2e", 0.7507, 0.25, 0.5003]]}}, "values": {"formation_energy_eV_per_atom": -0.782, "energy_above_hull_meV_per_atom": 39, "cohesive_energy_eV_per_atom": 4.38, "band_gap_eV": 0.0, "states_at_fermi_level_per_eV_per_atom": 0.66, "unenhanced_sommerfeld_coefficient_mJ_per_K2_per_mol_of_atoms": 1.57, "density_g_per_cm3": 8.39, "volume_Å3_per_atom": 23.23, "magnetic_order": "none", "list_of_orders": [{"order": "spins opposed in all of the Rh1–Rh1 pairs at 10.59 Å (0.3 μB on Rh)", "energy_meV_per_magnetic_atom": -5.5}, {"order": "parallel spins (0.3 μB on Rh)", "energy_meV_per_magnetic_atom": -1.8}, {"order": "no moments", "energy_meV_per_magnetic_atom": 0}], "formation_energy_with_spin_orbit_eV_per_atom": -0.777, "band_gap_with_spin_orbit_eV": 0.0, "states_at_fermi_level_with_spin_orbit_per_eV_per_atom": 0.67, "dimensions_of_bonding": 3, "is_polar": false, "nearest_neighbours_Å": {"Rh–Sb": 2.66, "Ba–Rh": 3.53}, "neighbours": {"Ba": "8 Rh (4 at 3.53 and 4 at 3.59 Å) and 8 Sb (4 at 3.54 and 4 at 3.58 Å) [1 more Sb at 3.94 Å]", "Rh1": "4 Sb at 2.68 Å, 4 Rh at 3.31 Å and 4 Ba at 3.53 Å", "Rh2": "5 Sb (4 at 2.66 and 1 at 2.73 Å) and 4 Ba at 3.59 Å", "Sb1": "4 Rh at 2.66 Å, 4 Sb at 3.31 Å and 4 Ba at 3.54 Å", "Sb2": "5 Rh (4 at 2.68 and 1 at 2.73 Å) and 4 Ba at 3.58 Å [1 more Ba at 3.94 Å]"}, "lowest_mixture_of_other_formulas": [{"formula": "BaRh5Sb3", "space_group": "Cmcm", "share_of_atoms": 0.514, "formation_energy_eV_per_atom": -0.598, "structure_is_from": "Alexandria"}, {"formula": "Ba5Sb4", "space_group": "Cmce", "share_of_atoms": 0.257, "formation_energy_eV_per_atom": -1.313, "structure_is_from": "the Materials Project"}, {"formula": "RhSb", "space_group": "Pnma", "share_of_atoms": 0.229, "formation_energy_eV_per_atom": -0.524, "structure_is_from": "the Materials Project"}], "energy_above_that_mixture_meV_per_atom": -17}, "notes_on_the_results": {"notes": ["The crystal's relaxation began in space group P2_1/m with 10 atoms in the primitive cell, and ended within 0.03 Å of the higher symmetry of space group P4/nmm.", "The crystal lies 39 meV per atom above another structure of this formula, one from our own calculations in space group C2/c. That structure has a formation energy of −0.821 eV per atom and 25.2 Å³ per atom, and is listed with 10 atoms in its primitive cell. On its own mesh of k-points, that structure's gap is zero in r²SCAN.", "This is the lowest state found from ten collinear starts. The list's distances and energies, per magnetic atom, are from rougher runs with fewer k-points, on the structure relaxed from parallel spins. With the two compared states relaxed and with the full k-points, the lowest of them loses its moments. The atoms that count as magnetic here are half of the Rh."]}, "run_times": {"relaxation_and_ground_state": ["The learned potential PET-MAD, first guess at the structure, which DFT may not use (10 atoms): 13 s on 4 vCPUs (AMD EPYC).", "r²SCAN single point, 3 runs (10 atoms): from 15 s (144 k-points, light settings) to 21 s (40 k-points, spin-polarised) on 4 vCPUs (AMD EPYC), summing to 51 s.", "r²SCAN single point, 4 runs (spin-polarised, light settings): from 10 s (10 atoms, 144 k-points) to 26 s (20 atoms, 72 k-points) on 16 vCPUs (AMD EPYC), summing to 57 s.", "r²SCAN relaxation, 7 runs: from 18 s (10 atoms, 168 k-points, 8 steps) to 60 s (20 atoms, 80 k-points, spin-polarised, 7 steps) on 16 vCPUs (AMD EPYC), summing to 4.4 min.", "r²SCAN single point, 6 runs (spin-polarised, light settings): from 36 s to 1.8 min (both of those: 20 atoms, 72 k-points) on 16 vCPUs (AMD EPYC), summing to 6.7 min.", "r²SCAN single point with band energies (10 atoms, 196 k-points, bands at 283 k-points): 17 s on 16 vCPUs (AMD EPYC).", "r²SCAN single point with density of states (10 atoms, 72 k-points, 576-point k-mesh for the density of states): 11 s on 16 vCPUs (AMD EPYC).", "r²SCAN+SOC single point with density of states (10 atoms, 72 k-points, 576-point k-mesh for the density of states): 46 s on 16 vCPUs (AMD EPYC).", "Together these used 3.6 vCPU-hours."]}}